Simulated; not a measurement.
{"material": "amorphous HfTiO₄ on GaP", "family": "amorphous insulators on silicon, germanium and other cubic channels", "design": {"channel": "GaP", "host": "Ti", "guest": "Hf", "share": 0.5, "nitrogen": 0}, "what": "one periodic stack of amorphous HfTiO₄ and GaP(001), with two interfaces", "formula": "Ga48Hf20Ti20O92P40", "method": "A stack is periodic, with two abrupt interfaces on GaP(001), and has no native oxide, interlayer, hydrogen or fixed charge. Both of the channel's faces end in Ga. The insulator has just enough extra anions to take the electrons of the faces' cut bonds. The insulator was melted and quenched between the faces by the learned potential PET-MAD, with every mass set to 25 u, under restraints that keep the channel whole, its back bonds free of anions, the anions apart and the film unpolarised. Then r²SCAN relaxed it for up to about eight steps at one k-point, with the channel's inner planes held, and lined up the two sides by the potentials at their atoms. The insulator's edges are medians over 6 cells of the glass alone, which PET-MAD quenched and r²SCAN relaxed. They are from PBE0 with 1/ε∞ of exact exchange, in one snapshot of PET-MAD's zero-point and 300 K vibrations. The channel's edges are HSE06's at r²SCAN's lattice, with the valence edge raised as spin–orbit coupling raises r²SCAN's. The code is our DFT code, but for the channel's lattice and spin–orbit shift and the glass's ε∞, which are VASP's.", "check_against_measurements": {"summary": "This method failed its check, against internal photoemission from one group on 12 channels and photoemission from seven groups on silicon. Between channels, a change in the insulator's conduction edge over the channel's valence edge was 0.68 eV off (root mean square), where 0.5 was allowed and predicting no change gives 0.70. A change of insulator was 0.69 eV off for electrons, against 0.64, and 0.87 for holes, against 0.92. Without silica, both were about twice as far off as predicting no change. Against internal photoemission, the conduction edges of insulators other than silica lay 0.5 eV too low on silicon, on average, and 0.5 eV too high on germanium. Barriers for holes were 0.7 eV too high on average, and Al₂O₃'s and HfO₂'s on silicon 0.9 to 2.3 eV too high. Nine of the alloy channels weren't compared, SiGe among them. The channel's gap, which the barrier for electrons subtracts, is unchecked, as are the density, the permittivity and the bonds.", "properties": {}}, "caveats": ["The potential feels no long-range field, and it sets where the ions near the interface end up, and so the interface's dipole. Melting eight pairs again in r²SCAN moved their mean barriers by up to 0.7 eV, and the standard errors leave that out.", "A stack has a gap if r²SCAN gives it over 0.3 eV at its one k-point. The others are averaged in, and the mean is unsound if they are the majority.", "By our own rule, a cell is partly crystallised if its cations' strongest Bragg peak is over half a perfect crystal's. Glassy ones have 0.15 to 0.4 of it, and some lie between.", "The hybrid's gaps of these glasses can miss those of real films by about 2 eV either way. Silica's is 9.9 eV against a measured 8.9 (Afanas'ev and Stesmans, 2000)."], "this_stack": {"electron_barrier_ev": 0.112, "hole_barrier_ev": 2.78, "r2scan_gap_at_one_k_point_ev": 1.443}, "mean_of_all_stacks": {"electron_barrier_ev": 0.524, "hole_barrier_ev": 2.368, "percent_with_a_gap": 100.0}, "partly_crystallised": false, "strongest_bragg_peak_of_the_cations": 0.292, "mean_atom_of_the_channel_faces": {"bonds_to_insulator_anions": 2.25, "bonds_to_insulator_cations": 0.125, "bonds_along_the_face": 0.0, "share_with_under_four_bonds": 0.0}, "largest_force_left_ev_angstrom": 0.556, "quench_ps": 13.8, "structure_from_learned_potential": {"lattice_angstrom": [[10.9, 0.0, 0.0], [0.0, 10.9, 0.0], [0.0, 0.0, 30.302]], "sites_fractional": [["Ga", 0.0025, 0.0067, 0.4501], ["Ga", 0.2222, 0.2235, 0.4546], ["Ga", 0.0113, 0.5125, 0.453], ["Ga", 0.2363, 0.7418, 0.4528], ["Ga", 0.526, 0.0291, 0.4551], ["Ga", 0.752, 0.2283, 0.4607], ["Ga", 0.5303, 0.5155, 0.4511], ["Ga", 0.7556, 0.7459, 0.435], ["P", 0.1232, 0.3718, 0.4085], ["P", 0.3736, 0.1247, 0.4095], ["P", 0.1271, 0.8777, 0.4069], ["P", 0.3779, 0.6248, 0.4101], ["P", 0.6366, 0.369, 0.4098], ["P", 0.8743, 0.1265, 0.4059], ["P", 0.6232, 0.8856, 0.4048], ["P", 0.887, 0.6188, 0.3978], ["Ga", 0.9998, 0.2525, 0.3608], ["Ga", 0.2539, 0.0027, 0.3612], ["Ga", 0.0045, 0.7541, 0.3584], ["Ga", 0.2509, 0.498, 0.3625], ["Ga", 0.5001, 0.252, 0.3633], ["Ga", 0.7511, 0.0028, 0.3594], ["Ga", 0.499, 0.7518, 0.3614], ["Ga", 0.7499, 0.4958, 0.3597], ["P", 0.125, 0.125, 0.3147], ["P", 0.375, 0.375, 0.3147], ["P", 0.125, 0.625, 0.3147], ["P", 0.375, 0.875, 0.3147], ["P", 0.625, 0.125, 0.3147], ["P", 0.875, 0.375, 0.3147], ["P", 0.625, 0.625, 0.3147], ["P", 0.875, 0.875, 0.3147], ["Ga", 0.0, 0.0, 0.2698], ["Ga", 0.25, 0.25, 0.2698], ["Ga", 0.0, 0.5, 0.2698], ["Ga", 0.25, 0.75, 0.2698], ["Ga", 0.5, 0.0, 0.2698], ["Ga", 0.75, 0.25, 0.2698], ["Ga", 0.5, 0.5, 0.2698], ["Ga", 0.75, 0.75, 0.2698], ["P", 0.125, 0.375, 0.2248], ["P", 0.375, 0.125, 0.2248], ["P", 0.125, 0.875, 0.2248], ["P", 0.375, 0.625, 0.2248], ["P", 0.625, 0.375, 0.2248], ["P", 0.875, 0.125, 0.2248], ["P", 0.625, 0.875, 0.2248], ["P", 0.875, 0.625, 0.2248], ["Ga", 0.0, 0.25, 0.1799], ["Ga", 0.25, 0.0, 0.1799], ["Ga", 0.0, 0.75, 0.1799], ["Ga", 0.25, 0.5, 0.1799], ["Ga", 0.5, 0.25, 0.1799], ["Ga", 0.75, 0.0, 0.1799], ["Ga", 0.5, 0.75, 0.1799], ["Ga", 0.75, 0.5, 0.1799], ["P", 0.125, 0.125, 0.1349], ["P", 0.375, 0.375, 0.1349], ["P", 0.125, 0.625, 0.1349], ["P", 0.375, 0.875, 0.1349], ["P", 0.625, 0.125, 0.1349], ["P", 0.875, 0.375, 0.1349], ["P", 0.625, 0.625, 0.1349], ["P", 0.875, 0.875, 0.1349], ["Ga", 0.0023, 0.0031, 0.0879], ["Ga", 0.2486, 0.2488, 0.088], ["Ga", 0.0105, 0.4865, 0.0907], ["Ga", 0.2514, 0.7483, 0.0884], ["Ga", 0.4995, 0.0035, 0.0904], ["Ga", 0.7457, 0.2488, 0.0856], ["Ga", 0.497, 0.5052, 0.0875], ["Ga", 0.756, 0.7419, 0.0933], ["P", 0.1268, 0.3714, 0.0403], ["P", 0.3692, 0.1171, 0.0453], ["P", 0.1343, 0.8829, 0.0417], ["P", 0.3614, 0.6186, 0.0407], ["P", 0.6209, 0.3834, 0.0393], ["P", 0.8711, 0.1118, 0.0388], ["P", 0.6371, 0.8717, 0.0514], ["P", 0.8779, 0.61, 0.0511], ["Ga", 0.994, 0.2426, 0.9955], ["Ga", 0.2821, 0.9673, 0.9871], ["Ga", 0.0023, 0.7396, 0.0121], ["Ga", 0.2338, 0.4921, 0.9782], ["Ga", 0.4637, 0.2691, 0.0018], ["Ga", 0.7703, 0.9492, 0.9974], ["Ga", 0.5063, 0.7541, 0.0119], ["Ga", 0.7828, 0.4816, 0.9979], ["Hf", 0.4652, 0.2709, 0.8368], ["O", 0.4537, 0.9426, 0.4995], ["Ti", 0.7434, 0.1656, 0.8289], ["O", 0.6941, 0.9776, 0.946], ["Hf", 0.3197, 0.5324, 0.8552], ["O", 0.1203, 0.4018, 0.9358], ["O", 0.8034, 0.8889, 0.7921], ["O", 0.763, 0.0421, 0.7155], ["O", 0.1624, 0.2657, 0.6526], ["O", 0.9143, 0.9845, 0.5054], ["O", 0.5181, 0.4765, 0.5106], ["Ti", 0.0491, 0.587, 0.7475], ["O", 0.7078, 0.7359, 0.5491], ["Hf", 0.1806, 0.5757, 0.6482], ["O", 0.8599, 0.0958, 0.8677], ["O", 0.0998, 0.6508, 0.472], ["O", 0.2452, 0.9339, 0.6642], ["O", 0.9465, 0.0737, 0.6725], ["Ti", 0.4465, 0.5403, 0.557], ["O", 0.0962, 0.6441, 0.9725], ["O", 0.9887, 0.6211, 0.8965], ["Ti", 0.2228, 0.7787, 0.8061], ["O", 0.0985, 0.5037, 0.5935], ["O", 0.7816, 0.8597, 0.612], ["Ti", 0.1324, 0.7264, 0.9184], ["O", 0.9375, 0.3654, 0.8719], ["Hf", 0.706, 0.6164, 0.7294], ["O", 0.0109, 0.8514, 0.9131], ["O", 0.5429, 0.6817, 0.9591], ["O", 0.1911, 0.9018, 0.7571], ["O", 0.4218, 0.4343, 0.8048], ["O", 0.2854, 0.5422, 0.5386], ["O", 0.1626, 0.6948, 0.7017], ["O", 0.7605, 0.4328, 0.7232], ["O", 0.8663, 0.8092, 0.9792], ["O", 0.0622, 0.4788, 0.6866], ["O", 0.3342, 0.5075, 0.6668], ["O", 0.0552, 0.2721, 0.5674], ["O", 0.6565, 0.6278, 0.4652], ["Hf", 0.9966, 0.2159, 0.6336], ["O", 0.875, 0.364, 0.6245], ["O", 0.2373, 0.1269, 0.7283], ["O", 0.0811, 0.4538, 0.5134], ["O", 0.2474, 0.833, 0.9406], ["Ti", 0.8628, 0.7225, 0.9229], ["O", 0.9699, 0.4735, 0.7817], ["O", 0.0024, 0.0536, 0.7645], ["O", 0.6201, 0.0692, 0.8017], ["O", 0.3721, 0.137, 0.8055], ["Ti", 0.8953, 0.1452, 0.7331], ["O", 0.4974, 0.8963, 0.5951], ["O", 0.349, 0.3443, 0.8804], ["O", 0.0945, 0.1258, 0.4819], ["Hf", 0.6062, 0.7608, 0.6007], ["O", 0.8929, 0.3664, 0.9708], ["O", 0.5599, 0.5742, 0.6083], ["O", 0.8287, 0.2207, 0.7823], ["O", 0.8603, 0.2539, 0.5144], ["Ti", 0.9628, 0.4572, 0.9201], ["O", 0.7542, 0.7614, 0.8828], ["O", 0.2869, 0.2792, 0.5052], ["O", 0.2617, 0.7764, 0.5118], ["O", 0.2233, 0.7105, 0.8633], ["Ti", 0.0381, 0.3727, 0.8209], ["Hf", 0.0155, 0.0368, 0.8901], ["Hf", 0.171, 0.3114, 0.7186], ["Hf", 0.8554, 0.9093, 0.6711], ["O", 0.5299, 0.5889, 0.7208], ["O", 0.5804, 0.3533, 0.6457], ["O", 0.6378, 0.1259, 0.4811], ["Hf", 0.5271, 0.0334, 0.9357], ["O", 0.4804, 0.6368, 0.868], ["O", 0.156, 0.4641, 0.8426], ["Ti", 0.7657, 0.6024, 0.5123], ["O", 0.3126, 0.0865, 0.9432], ["O", 0.7087, 0.8044, 0.7054], ["O", 0.3052, 0.9273, 0.8267], ["O", 0.3642, 0.3359, 0.7162], ["O", 0.4955, 0.1097, 0.8752], ["O", 0.9625, 0.8526, 0.7234], ["O", 0.152, 0.1485, 0.8646], ["O", 0.7448, 0.4751, 0.5597], ["Ti", 0.4168, 0.3385, 0.6514], ["Hf", 0.6391, 0.9388, 0.7491], ["O", 0.0534, 0.824, 0.5588], ["O", 0.8466, 0.7561, 0.4872], ["Ti", 0.6852, 0.4625, 0.6182], ["Hf", 0.1264, 0.6487, 0.5396], ["Ti", 0.128, 0.8556, 0.7017], ["O", 0.374, 0.3859, 0.5925], ["O", 0.7646, 0.5652, 0.654], ["Hf", 0.3823, 0.5083, 0.7436], ["O", 0.5386, 0.8528, 0.7988], ["O", 0.4413, 0.8947, 0.9759], ["Hf", 0.188, 0.0754, 0.7963], ["O", 0.6458, 0.2899, 0.8449], ["O", 0.9634, 0.2831, 0.7039], ["Ti", 0.3891, 0.8696, 0.5447], ["O", 0.0615, 0.1529, 0.9459], ["O", 0.3282, 0.3398, 0.9717], ["O", 0.5551, 0.1912, 0.9612], ["O", 0.499, 0.8783, 0.8833], ["Ti", 0.9614, 0.8853, 0.7848], ["O", 0.4688, 0.7072, 0.552], ["O", 0.0653, 0.9442, 0.8322], ["O", 0.1958, 0.4813, 0.7494], ["Ti", 0.8825, 0.4524, 0.6866], ["Hf", 0.618, 0.7329, 0.8407], ["Ti", 0.9724, 0.1368, 0.5311], ["O", 0.402, 0.1699, 0.6527], ["Hf", 0.2299, 0.2401, 0.9222], ["Ti", 0.4625, 0.9881, 0.832], ["O", 0.3215, 0.6542, 0.7901], ["Hf", 0.8749, 0.8361, 0.5475], ["O", 0.0281, 0.8583, 0.6467], ["O", 0.1197, 0.2576, 0.7837], ["O", 0.6925, 0.64, 0.7933], ["Ti", 0.163, 0.8751, 0.605], ["O", 0.9529, 0.0761, 0.5862], ["O", 0.4832, 0.9891, 0.7186], ["Hf", 0.9318, 0.4273, 0.5534], ["O", 0.9048, 0.6138, 0.7175], ["O", 0.8149, 0.567, 0.9447], ["O", 0.0596, 0.7215, 0.7887], ["O", 0.2627, 0.9645, 0.5722], ["Hf", 0.2196, 0.3683, 0.5532], ["O", 0.9289, 0.6279, 0.5509], ["O", 0.8651, 0.4828, 0.4871], ["O", 0.2218, 0.7174, 0.6042], ["Hf", 0.4139, 0.7434, 0.922], ["O", 0.2944, 0.5859, 0.9254], ["Ti", 0.3514, 0.0544, 0.6906]]}, "structure_after_r2scan": {"lattice_angstrom": [[10.9, 0.0, 0.0], [0.0, 10.9, 0.0], [0.0, 0.0, 30.302]], "sites_fractional": [["Ga", 0.9972, 0.0036, 0.4502], ["Ga", 0.2225, 0.2296, 0.4529], ["Ga", 0.002, 0.5205, 0.4555], ["Ga", 0.2326, 0.7434, 0.4534], ["Ga", 0.5248, 0.0298, 0.4557], ["Ga", 0.7553, 0.2246, 0.4623], ["Ga", 0.5215, 0.5132, 0.4468], ["Ga", 0.7523, 0.7465, 0.4325], ["P", 0.1165, 0.3761, 0.4094], ["P", 0.3724, 0.1254, 0.4096], ["P", 0.1256, 0.8787, 0.407], ["P", 0.3704, 0.6252, 0.409], ["P", 0.6355, 0.3648, 0.4097], ["P", 0.8729, 0.1257, 0.406], ["P", 0.62, 0.8884, 0.4044], ["P", 0.8859, 0.6189, 0.3976], ["Ga", 0.9998, 0.2522, 0.3609], ["Ga", 0.2533, 0.0033, 0.361], ["Ga", 0.0047, 0.7537, 0.3583], ["Ga", 0.2468, 0.4964, 0.362], ["Ga", 0.4998, 0.2503, 0.3626], ["Ga", 0.7501, 0.0024, 0.359], ["Ga", 0.498, 0.7514, 0.361], ["Ga", 0.7479, 0.4943, 0.3596], ["P", 0.125, 0.125, 0.3147], ["P", 0.375, 0.375, 0.3147], ["P", 0.125, 0.625, 0.3147], ["P", 0.375, 0.875, 0.3147], ["P", 0.625, 0.125, 0.3147], ["P", 0.875, 0.375, 0.3147], ["P", 0.625, 0.625, 0.3147], ["P", 0.875, 0.875, 0.3147], ["Ga", 0.0, 0.0, 0.2698], ["Ga", 0.25, 0.25, 0.2698], ["Ga", 0.0, 0.5, 0.2698], ["Ga", 0.25, 0.75, 0.2698], ["Ga", 0.5, 0.0, 0.2698], ["Ga", 0.75, 0.25, 0.2698], ["Ga", 0.5, 0.5, 0.2698], ["Ga", 0.75, 0.75, 0.2698], ["P", 0.125, 0.375, 0.2248], ["P", 0.375, 0.125, 0.2248], ["P", 0.125, 0.875, 0.2248], ["P", 0.375, 0.625, 0.2248], ["P", 0.625, 0.375, 0.2248], ["P", 0.875, 0.125, 0.2248], ["P", 0.625, 0.875, 0.2248], ["P", 0.875, 0.625, 0.2248], ["Ga", 0.0, 0.25, 0.1799], ["Ga", 0.25, 0.0, 0.1799], ["Ga", 0.0, 0.75, 0.1799], ["Ga", 0.25, 0.5, 0.1799], ["Ga", 0.5, 0.25, 0.1799], ["Ga", 0.75, 0.0, 0.1799], ["Ga", 0.5, 0.75, 0.1799], ["Ga", 0.75, 0.5, 0.1799], ["P", 0.125, 0.125, 0.1349], ["P", 0.375, 0.375, 0.1349], ["P", 0.125, 0.625, 0.1349], ["P", 0.375, 0.875, 0.1349], ["P", 0.625, 0.125, 0.1349], ["P", 0.875, 0.375, 0.1349], ["P", 0.625, 0.625, 0.1349], ["P", 0.875, 0.875, 0.1349], ["Ga", 0.0016, 0.004, 0.0878], ["Ga", 0.2474, 0.2503, 0.0878], ["Ga", 0.0083, 0.4889, 0.0903], ["Ga", 0.2498, 0.7497, 0.0881], ["Ga", 0.4986, 0.0044, 0.0903], ["Ga", 0.7458, 0.2497, 0.0857], ["Ga", 0.4967, 0.5057, 0.0873], ["Ga", 0.7546, 0.7438, 0.093], ["P", 0.1265, 0.3747, 0.0395], ["P", 0.3697, 0.12, 0.0445], ["P", 0.1347, 0.8859, 0.0413], ["P", 0.3616, 0.6211, 0.0397], ["P", 0.6217, 0.3851, 0.0389], ["P", 0.8709, 0.1148, 0.0384], ["P", 0.6371, 0.875, 0.0505], ["P", 0.8767, 0.6137, 0.05], ["Ga", 0.9921, 0.248, 0.9949], ["Ga", 0.283, 0.9736, 0.9871], ["Ga", 0.0015, 0.7442, 0.011], ["Ga", 0.2361, 0.4981, 0.9783], ["Ga", 0.4641, 0.2734, 0.0008], ["Ga", 0.769, 0.9543, 0.9963], ["Ga", 0.5059, 0.7586, 0.0106], ["Ga", 0.7822, 0.4856, 0.997], ["Hf", 0.4591, 0.2777, 0.8347], ["O", 0.4547, 0.9415, 0.5002], ["Ti", 0.7356, 0.1712, 0.8257], ["O", 0.6917, 0.9849, 0.9451], ["Hf", 0.3188, 0.5384, 0.8558], ["O", 0.1209, 0.4108, 0.935], ["O", 0.7969, 0.8907, 0.7907], ["O", 0.7527, 0.043, 0.7142], ["O", 0.1651, 0.2732, 0.6521], ["O", 0.9124, 0.9865, 0.5073], ["O", 0.5451, 0.5016, 0.5112], ["Ti", 0.0457, 0.5951, 0.7467], ["O", 0.6943, 0.7153, 0.5499], ["Hf", 0.1784, 0.5917, 0.6465], ["O", 0.8558, 0.1063, 0.8642], ["O", 0.0938, 0.6582, 0.4733], ["O", 0.2257, 0.9543, 0.6616], ["O", 0.9206, 0.0842, 0.6658], ["Ti", 0.4434, 0.5437, 0.5577], ["O", 0.0952, 0.6511, 0.9706], ["O", 0.9869, 0.6302, 0.8955], ["Ti", 0.2181, 0.7874, 0.8046], ["O", 0.1057, 0.5072, 0.5928], ["O", 0.7739, 0.8584, 0.6086], ["Ti", 0.1305, 0.7365, 0.9171], ["O", 0.9385, 0.3758, 0.8713], ["Hf", 0.7047, 0.6177, 0.7278], ["O", 0.0114, 0.8625, 0.911], ["O", 0.5425, 0.6874, 0.9574], ["O", 0.1806, 0.9109, 0.7547], ["O", 0.4164, 0.4425, 0.8033], ["O", 0.2881, 0.5428, 0.5349], ["O", 0.1577, 0.7047, 0.7011], ["O", 0.7614, 0.4356, 0.721], ["O", 0.8666, 0.8155, 0.9775], ["O", 0.0611, 0.4879, 0.6854], ["O", 0.3301, 0.5192, 0.6651], ["O", 0.0469, 0.2808, 0.567], ["O", 0.6452, 0.6285, 0.4567], ["Hf", 0.0044, 0.2203, 0.6321], ["O", 0.8777, 0.3689, 0.6247], ["O", 0.2331, 0.1378, 0.7278], ["O", 0.0736, 0.4602, 0.5133], ["O", 0.2479, 0.8387, 0.94], ["Ti", 0.8605, 0.7285, 0.922], ["O", 0.9657, 0.4794, 0.7799], ["O", 0.9942, 0.0641, 0.7604], ["O", 0.6129, 0.0725, 0.7992], ["O", 0.3672, 0.1443, 0.8036], ["Ti", 0.8848, 0.1514, 0.7296], ["O", 0.4984, 0.9002, 0.5953], ["O", 0.3451, 0.3509, 0.879], ["O", 0.0945, 0.1271, 0.4809], ["Hf", 0.6015, 0.7615, 0.603], ["O", 0.8939, 0.3735, 0.9701], ["O", 0.5543, 0.5731, 0.6099], ["O", 0.8152, 0.2252, 0.7779], ["O", 0.8655, 0.248, 0.514], ["Ti", 0.9641, 0.4669, 0.92], ["O", 0.7512, 0.7671, 0.8816], ["O", 0.2821, 0.2859, 0.5044], ["O", 0.263, 0.7785, 0.5119], ["O", 0.2215, 0.7184, 0.8619], ["Ti", 0.0364, 0.3838, 0.8206], ["Hf", 0.0104, 0.0473, 0.8883], ["Hf", 0.1651, 0.3212, 0.7187], ["Hf", 0.8446, 0.9126, 0.6688], ["O", 0.5291, 0.5901, 0.7189], ["O", 0.574, 0.3543, 0.648], ["O", 0.6339, 0.1294, 0.4816], ["Hf", 0.5249, 0.0406, 0.9342], ["O", 0.4781, 0.6457, 0.8654], ["O", 0.1539, 0.4783, 0.8403], ["Ti", 0.7182, 0.5824, 0.5105], ["O", 0.3109, 0.0923, 0.9423], ["O", 0.698, 0.8057, 0.7023], ["O", 0.3007, 0.9347, 0.8242], ["O", 0.3594, 0.3468, 0.7151], ["O", 0.4917, 0.1177, 0.8733], ["O", 0.9533, 0.8633, 0.7214], ["O", 0.1501, 0.1543, 0.8635], ["O", 0.7362, 0.4642, 0.5619], ["Ti", 0.4094, 0.3453, 0.6516], ["Hf", 0.6275, 0.9409, 0.7458], ["O", 0.0484, 0.8329, 0.5518], ["O", 0.8275, 0.7518, 0.4867], ["Ti", 0.6789, 0.4618, 0.6201], ["Hf", 0.1271, 0.6559, 0.5413], ["Ti", 0.1183, 0.8643, 0.6986], ["O", 0.3718, 0.392, 0.5914], ["O", 0.7623, 0.5703, 0.653], ["Hf", 0.3779, 0.5191, 0.7427], ["O", 0.5336, 0.8578, 0.7972], ["O", 0.4422, 0.9012, 0.9748], ["Hf", 0.1829, 0.0837, 0.7948], ["O", 0.6399, 0.297, 0.8412], ["O", 0.9664, 0.2863, 0.7025], ["Ti", 0.3859, 0.8737, 0.5458], ["O", 0.058, 0.1617, 0.9442], ["O", 0.328, 0.3441, 0.9707], ["O", 0.5531, 0.1989, 0.9588], ["O", 0.4975, 0.8866, 0.8815], ["Ti", 0.9546, 0.8935, 0.7828], ["O", 0.4557, 0.7086, 0.5572], ["O", 0.0577, 0.9563, 0.8295], ["O", 0.1913, 0.4895, 0.7489], ["Ti", 0.8843, 0.4579, 0.6845], ["Hf", 0.6172, 0.7397, 0.8385], ["Ti", 0.9852, 0.132, 0.5292], ["O", 0.3955, 0.1764, 0.652], ["Hf", 0.228, 0.2464, 0.9221], ["Ti", 0.4593, 0.995, 0.8306], ["O", 0.317, 0.6672, 0.7864], ["Hf", 0.8652, 0.8118, 0.5456], ["O", 0.0135, 0.8608, 0.6451], ["O", 0.1162, 0.2662, 0.7838], ["O", 0.6889, 0.6438, 0.7914], ["Ti", 0.1325, 0.909, 0.5978], ["O", 0.0238, 0.0642, 0.5864], ["O", 0.471, 0.9893, 0.7163], ["Hf", 0.9253, 0.4357, 0.5541], ["O", 0.9018, 0.6212, 0.7158], ["O", 0.8155, 0.5732, 0.9439], ["O", 0.0539, 0.7303, 0.7872], ["O", 0.2625, 0.9712, 0.5707], ["Hf", 0.2146, 0.3739, 0.5529], ["O", 0.9311, 0.6333, 0.556], ["O", 0.8501, 0.4899, 0.49], ["O", 0.2002, 0.7344, 0.6033], ["Hf", 0.4143, 0.7505, 0.9207], ["O", 0.2968, 0.5914, 0.9241], ["Ti", 0.34, 0.0617, 0.6889]]}, "definitions": "The barrier for holes is the channel's valence edge less the insulator's, and that for electrons is the insulator's conduction edge less the channel's. By our own rule, the glass's valence edge passes over one filled level for every 20 anions, which in oxides usually puts it 0.2 to 0.7 eV under the highest, and with nitrogen can put it further. Its conduction edge passes over up to as many empty levels that are spread over fewer than ten atoms.", "run_times": ["r²SCAN and HSE06 on the channel's crystal in our DFT code (8 atoms): 15 s on 16 vCPUs (AMD EPYC).", "melt, quench and vibrations of the glass with PET-MAD, 6 runs (102 atoms): 2,140 to 2,190 s each on 4 vCPUs (AMD EPYC).", "r²SCAN relaxation of the glass in our DFT code, 6 runs (102 atoms): 198 to 529 s each on 16 vCPUs (AMD EPYC, Intel Xeon).", "levels of the glass in our DFT code, once with HSE06 and twice with dielectric-dependent PBE0, 6 runs (102 atoms): 435 to 1,007 s each on 16 vCPUs (AMD EPYC, Intel Xeon).", "melt and quench of the insulator on the channel with PET-MAD, 10 runs (220 atoms): 542 to 1,390 s each on 16 vCPUs (AMD EPYC, Intel Xeon).", "r²SCAN relaxation of the stack in our DFT code, 10 runs (220 atoms): 219 to 603 s each on 16 vCPUs (AMD EPYC, Intel Xeon)."]}